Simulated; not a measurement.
{"material": "amorphous Y₀.₉La₀.₁O₁.₅ on Si₃Ge", "family": "amorphous insulators on silicon, germanium and other cubic channels", "design": {"channel": "Si3Ge", "host": "Y", "guest": "La", "share": 0.1, "nitrogen": 0}, "what": "one cell of amorphous Y₀.₉La₀.₁O₁.₅", "formula": "La4Y36O60", "method": "Quenched from the melt with the learned potential PET-MAD, which also gave the vibrations, and relaxed with its cell in r²SCAN (our DFT code). The gap with vibrations is from one snapshot, so its difference from the gap at rest is noisy. A gap is at Γ. It passes over one filled level for every 20 anions, and up to as many empty ones that are spread over fewer than ten atoms. The optical permittivity is from r²SCAN in VASP.", "check_against_measurements": {"summary": "This method failed its check, against internal photoemission from one group on 12 channels and photoemission from seven groups on silicon. Between channels, a change in the insulator's conduction edge over the channel's valence edge was 0.68 eV off (root mean square), where 0.5 was allowed and predicting no change gives 0.70. A change of insulator was 0.69 eV off for electrons, against 0.64, and 0.87 for holes, against 0.92. Without silica, both were about twice as far off as predicting no change. Against internal photoemission, the conduction edges of insulators other than silica lay 0.5 eV too low on silicon, on average, and 0.5 eV too high on germanium. Barriers for holes were 0.7 eV too high on average, and Al₂O₃'s and HfO₂'s on silicon 0.9 to 2.3 eV too high. Nine of the alloy channels weren't compared, SiGe among them. The channel's gap, which the barrier for electrons subtracts, is unchecked, as are the density, the permittivity and the bonds.", "properties": {}}, "caveats": ["By our own rule, a cell is partly crystallised if its cations' strongest Bragg peak is over half a perfect crystal's. Glassy ones have 0.15 to 0.4 of it, and some lie between.", "The hybrid's gaps of these glasses can miss those of real films by about 2 eV either way. Silica's is 9.9 eV against a measured 8.9 (Afanas'ev and Stesmans, 2000)."], "quench_ps": 14.1, "partly_crystallised": false, "density_g_cm3": 5.132, "optical_permittivity_zz": 3.847, "gap_ev": {"r2scan": 3.922, "hse06": 4.909, "dielectric_dependent_pbe0": 5.732, "dielectric_dependent_pbe0_with_vibrations": 5.309}, "cations": {"La": {"anions_around": 6.75, "median_bond_angstrom": 2.507}, "Y": {"anions_around": 6.167, "median_bond_angstrom": 2.281}}, "largest_force_left_ev_angstrom": 0.033, "structure_from_learned_potential": {"lattice_angstrom": [[11.512, 0.0, 0.0], [0.0, 11.512, 0.0], [0.0, 0.0, 11.512]], "sites_fractional": [["O", 0.5881, 0.4677, 0.5561], ["Y", 0.2377, 0.7191, 0.6999], ["Y", 0.5085, 0.2134, 0.7681], ["O", 0.0415, 0.5781, 0.3675], ["Y", 0.2067, 0.6647, 0.4265], ["O", 0.3922, 0.0243, 0.194], ["Y", 0.2472, 0.8855, 0.1029], ["Y", 0.9654, 0.159, 0.4717], ["O", 0.8973, 0.7403, 0.0818], ["Y", 0.7584, 0.7568, 0.7605], ["Y", 0.0566, 0.9173, 0.3516], ["O", 0.1518, 0.0065, 0.2105], ["O", 0.83, 0.1542, 0.861], ["O", 0.4134, 0.966, 0.4513], ["O", 0.8526, 0.9265, 0.7878], ["Y", 0.9886, 0.8322, 0.9415], ["O", 0.8579, 0.501, 0.6385], ["O", 0.0974, 0.0605, 0.6903], ["Y", 0.0329, 0.6681, 0.1933], ["O", 0.3912, 0.7421, 0.1003], ["O", 0.325, 0.147, 0.7414], ["Y", 0.7822, 0.1391, 0.2297], ["O", 0.1061, 0.5834, 0.6184], ["O", 0.6723, 0.9972, 0.3171], ["O", 0.6145, 0.2092, 0.5968], ["O", 0.869, 0.2243, 0.6314], ["O", 0.131, 0.7468, 0.0383], ["O", 0.5818, 0.5847, 0.9349], ["O", 0.846, 0.7681, 0.5901], ["Y", 0.774, 0.843, 0.1669], ["Y", 0.2358, 0.9881, 0.8287], ["Y", 0.7703, 0.2936, 0.972], ["O", 0.1595, 0.5259, 0.1527], ["O", 0.1466, 0.0686, 0.4434], ["O", 0.485, 0.4297, 0.2876], ["O", 0.6125, 0.3585, 0.8474], ["Y", 0.2814, 0.0577, 0.5738], ["O", 0.3531, 0.6835, 0.5527], ["Y", 0.486, 0.0749, 0.0355], ["Y", 0.2683, 0.1252, 0.2991], ["O", 0.601, 0.0639, 0.8267], ["O", 0.8941, 0.4245, 0.9173], ["O", 0.5713, 0.7374, 0.7268], ["Y", 0.9238, 0.6192, 0.5069], ["La", 0.4988, 0.8475, 0.2557], ["O", 0.6669, 0.1577, 0.0688], ["Y", 0.7495, 0.0802, 0.6782], ["Y", 0.5151, 0.772, 0.9481], ["Y", 0.4391, 0.389, 0.4778], ["O", 0.8775, 0.0007, 0.5364], ["Y", 0.7524, 0.3671, 0.552], ["Y", 0.0375, 0.1104, 0.1005], ["O", 0.1883, 0.2639, 0.1984], ["Y", 0.7558, 0.8709, 0.453], ["O", 0.0944, 0.3469, 0.7256], ["O", 0.3722, 0.9389, 0.9524], ["Y", 0.5303, 0.4119, 0.0145], ["Y", 0.9867, 0.5154, 0.7782], ["O", 0.0983, 0.8045, 0.514], ["O", 0.797, 0.505, 0.4], ["O", 0.109, 0.8272, 0.7884], ["O", 0.4317, 0.2396, 0.9507], ["Y", 0.6468, 0.5337, 0.2823], ["Y", 0.738, 0.0001, 0.9442], ["O", 0.5916, 0.7678, 0.4158], ["O", 0.6664, 0.6857, 0.1763], ["La", 0.9381, 0.3975, 0.3008], ["O", 0.896, 0.6668, 0.8538], ["Y", 0.1691, 0.4112, 0.566], ["Y", 0.9964, 0.8967, 0.6474], ["Y", 0.263, 0.6136, 0.0018], ["La", 0.5121, 0.543, 0.7361], ["Y", 0.4828, 0.8249, 0.5739], ["Y", 0.5558, 0.0917, 0.4512], ["O", 0.139, 0.4988, 0.9051], ["O", 0.3555, 0.6588, 0.8376], ["O", 0.0973, 0.2349, 0.9475], ["O", 0.5943, 0.9184, 0.0856], ["Y", 0.041, 0.4034, 0.0422], ["O", 0.9211, 0.5199, 0.1401], ["O", 0.6905, 0.4377, 0.1139], ["Y", 0.2933, 0.4197, 0.2241], ["O", 0.1154, 0.981, 0.9779], ["O", 0.321, 0.8977, 0.6765], ["O", 0.6323, 0.964, 0.5723], ["O", 0.8916, 0.8088, 0.3225], ["La", 0.2595, 0.3288, 0.8599], ["O", 0.7956, 0.2546, 0.3852], ["O", 0.2769, 0.4736, 0.4141], ["O", 0.3564, 0.398, 0.665], ["O", 0.9067, 0.2617, 0.1221], ["Y", 0.9973, 0.197, 0.7794], ["O", 0.3508, 0.4484, 0.0385], ["O", 0.9473, 0.0792, 0.2954], ["Y", 0.7815, 0.5974, 0.0177], ["O", 0.1805, 0.7808, 0.2783], ["O", 0.3856, 0.2027, 0.4475], ["O", 0.0475, 0.3272, 0.4538], ["O", 0.8753, 0.9889, 0.0774], ["O", 0.71, 0.8015, 0.9392]]}, "structure_after_r2scan": {"lattice_angstrom": [[11.361, -0.071, -0.138], [-0.071, 11.576, -0.093], [-0.138, -0.093, 11.605]], "sites_fractional": [["O", 0.5882, 0.4599, 0.5697], ["Y", 0.2397, 0.7201, 0.7039], ["Y", 0.5109, 0.2131, 0.767], ["O", 0.0383, 0.5812, 0.3685], ["Y", 0.2062, 0.6668, 0.428], ["O", 0.3966, 0.0309, 0.1972], ["Y", 0.2466, 0.8884, 0.1021], ["Y", 0.9637, 0.1592, 0.4697], ["O", 0.8977, 0.7398, 0.0788], ["Y", 0.7582, 0.7579, 0.7586], ["Y", 0.0577, 0.919, 0.3524], ["O", 0.1518, 0.0063, 0.2112], ["O", 0.8324, 0.1554, 0.8606], ["O", 0.4126, 0.9642, 0.4525], ["O", 0.8529, 0.9274, 0.7839], ["Y", 0.9887, 0.8313, 0.9406], ["O", 0.8601, 0.495, 0.6372], ["O", 0.0984, 0.0587, 0.6911], ["Y", 0.0325, 0.6698, 0.1946], ["O", 0.3921, 0.7451, 0.1014], ["O", 0.3255, 0.1464, 0.7418], ["Y", 0.7809, 0.1351, 0.2271], ["O", 0.1034, 0.5857, 0.6219], ["O", 0.6724, 0.9914, 0.3146], ["O", 0.6151, 0.2038, 0.597], ["O", 0.8695, 0.2202, 0.63], ["O", 0.1311, 0.7471, 0.0397], ["O", 0.5849, 0.5846, 0.9346], ["O", 0.8447, 0.7651, 0.588], ["Y", 0.7745, 0.8443, 0.1597], ["Y", 0.2365, 0.9883, 0.8284], ["Y", 0.7706, 0.2922, 0.9712], ["O", 0.1617, 0.5292, 0.1555], ["O", 0.1471, 0.0732, 0.4441], ["O", 0.4841, 0.4343, 0.2957], ["O", 0.6141, 0.3577, 0.8503], ["Y", 0.2831, 0.055, 0.5753], ["O", 0.3531, 0.679, 0.5591], ["Y", 0.4846, 0.0765, 0.038], ["Y", 0.2687, 0.1274, 0.3019], ["O", 0.6032, 0.0632, 0.8173], ["O", 0.8917, 0.4275, 0.9193], ["O", 0.57, 0.7365, 0.7238], ["Y", 0.9224, 0.6144, 0.5107], ["La", 0.4993, 0.8491, 0.2536], ["O", 0.6679, 0.1569, 0.0647], ["Y", 0.7501, 0.0765, 0.6761], ["Y", 0.5163, 0.7715, 0.9512], ["Y", 0.4377, 0.3885, 0.481], ["O", 0.8818, 0.9966, 0.5305], ["Y", 0.7525, 0.3615, 0.5508], ["Y", 0.039, 0.1124, 0.1002], ["O", 0.1883, 0.2641, 0.2008], ["Y", 0.7568, 0.8662, 0.4484], ["O", 0.0934, 0.3471, 0.7245], ["O", 0.3717, 0.9386, 0.9547], ["Y", 0.5309, 0.4128, 0.0128], ["Y", 0.986, 0.514, 0.7808], ["O", 0.102, 0.8076, 0.5141], ["O", 0.7905, 0.5037, 0.4007], ["O", 0.1098, 0.8277, 0.7893], ["O", 0.4336, 0.2392, 0.9499], ["Y", 0.6432, 0.5421, 0.2809], ["Y", 0.7376, 0.0017, 0.9401], ["O", 0.5879, 0.7608, 0.4121], ["O", 0.6621, 0.6903, 0.1712], ["La", 0.9306, 0.3991, 0.2993], ["O", 0.8949, 0.666, 0.851], ["Y", 0.1664, 0.4153, 0.568], ["Y", 0.997, 0.895, 0.6459], ["Y", 0.2639, 0.6139, 0.0068], ["La", 0.5099, 0.5431, 0.7375], ["Y", 0.483, 0.8229, 0.5721], ["Y", 0.5576, 0.0894, 0.4489], ["O", 0.1389, 0.4977, 0.9081], ["O", 0.3553, 0.6605, 0.844], ["O", 0.0993, 0.2369, 0.9471], ["O", 0.5948, 0.9214, 0.0803], ["Y", 0.0423, 0.4041, 0.0432], ["O", 0.922, 0.5201, 0.1397], ["O", 0.6888, 0.4403, 0.1175], ["Y", 0.2936, 0.4211, 0.2272], ["O", 0.1172, 0.9822, 0.9783], ["O", 0.3229, 0.8973, 0.6773], ["O", 0.635, 0.9597, 0.5665], ["O", 0.8921, 0.8116, 0.3167], ["La", 0.2607, 0.3303, 0.8594], ["O", 0.7881, 0.2485, 0.3834], ["O", 0.2738, 0.4722, 0.4165], ["O", 0.3534, 0.3997, 0.6662], ["O", 0.9074, 0.2627, 0.1218], ["Y", 0.9991, 0.1955, 0.7781], ["O", 0.351, 0.4485, 0.0426], ["O", 0.9488, 0.0822, 0.2931], ["Y", 0.7823, 0.595, 0.0146], ["O", 0.1832, 0.7828, 0.2818], ["O", 0.3887, 0.2021, 0.4484], ["O", 0.0382, 0.332, 0.4555], ["O", 0.8756, 0.991, 0.0758], ["O", 0.7136, 0.8051, 0.9366]]}, "run_times": ["r²SCAN and HSE06 on the channel's crystal in our DFT code (8 atoms): 120 s on 16 vCPUs (Intel Xeon).", "melt, quench and vibrations of the glass with PET-MAD, 6 runs (100 atoms): 885 to 1,551 s each on 4 vCPUs (AMD EPYC, Intel Xeon).", "r²SCAN relaxation of the glass in our DFT code, 6 runs (100 atoms): 104 to 495 s each on 16 vCPUs (AMD EPYC, Intel Xeon).", "levels of the glass in our DFT code, once with HSE06 and twice with dielectric-dependent PBE0, 6 runs (100 atoms): 211 to 516 s each on 16 vCPUs (AMD EPYC, Intel Xeon).", "melt and quench of the insulator on the channel with PET-MAD, 10 runs (214 atoms): 561 to 1,478 s each on 16 vCPUs (AMD EPYC, Intel Xeon).", "r²SCAN relaxation of the stack in our DFT code, 10 runs (214 atoms): 145 to 557 s each on 16 vCPUs (AMD EPYC, Intel Xeon)."]}